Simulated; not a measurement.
{"formula": "LiBF4", "space_group": "P3_121", "property": "lattice thermal conductivity", "of": {"temperature_K": 600}, "method": {"name": "the phonons' Boltzmann equation with three-phonon, four-phonon and isotope scattering, and wave-like tunnelling between branches, on forces from r²SCAN", "program": "The DFT code, phono3py 4.13 and FourPhonon 1.3, with our own scripts for the force constants", "known_error": "In our tests near 300 K, some in PBEsol, crystals that were too anharmonic for this method or had imaginary modes came out at 0.3 to 4 times the measured value."}, "notes": ["An element's sites are numbered in the order in which the structure lists them.", "Wavevectors q are in the reciprocal axes of the conventional cell.", "The remaining notes are on the crystal's structure and ground state.", "The gap of a halide in r²SCAN is typically 25 to 35% too narrow, by our tests."], "caution": "Some of these results are doubtful; see the notes after them.", "structure": {"cell": {"a": 4.815, "c": 10.917}, "sites": [["Li", "3a", 0.4557, 0, "1/3"], ["B", "3b", 0.45, 0, "5/6"], ["F", "6c", 0.0889, 0.6628, 0.2657], ["F", "6c", 0.1529, 0.7418, 0.7983]], "relaxed_in": "r²SCAN", "starting_structure": "a measured one from the Crystallography Open Database"}, "values": {"conductivity_W_per_m_K": null}, "ground_state": {"method": "r²SCAN", "program": "dft", "energy_above_hull_meV_per_atom": 5, "magnetic_order": "none"}, "notes_on_the_results": {"notes": ["The conductivity isn't settled, since at 600 K the calculated widths of its phonons are on average 51.9% of their frequencies, counting none as over 100%, and we trust this perturbation theory only up to 8%. Without four-phonon scattering, whose calculated rates are unsure once they are so high, the mean width would be 11.1%. The fitted force constants give no imaginary phonon.", "The solution itself came to 2.02 W/(m K), as a mean over directions. That and the figures below may be far off, and count as no values. In our tests, crystals that were too anharmonic mostly came out at 0.4 to 0.9 times their measured conductivities, but CuI at 4 times. The force constants were fitted to the forces in 78 randomly displaced supercells, with Born charges found by perturbation theory with r²SCAN.", "By direction, the solution came to 1.98 W/(m K) in the plane of a and b, and 2.09 along c.", "The heat capacity is 2.97 MJ/(m³ K). In displacements as large as classical thermal motion's, the cubic forces are 23% of the harmonic ones. The strongest bonds set that figure, which says little of a loosely held atom. Over all the modes, most of which carry little heat, the phonons' widths are on average 51.9% of their frequencies, and would be 11.1% without four-phonon scattering. Four-phonon collisions make 65% of the scattering of those that carry the heat.", "Half of the heat is carried by phonons below 147 cm⁻¹, and nine tenths below 533, in a spectrum that reaches 1159 and whose widest gap runs from 797 to 1030. Half is carried by free paths of over 0.11 nm, in modes that hold 4.6% of the heat capacity. Half is carried by phonons that are faster than 1.5 km/s, and half by those that live longer than 0.10 ps. These medians follow whichever modes still carry the heat, so more scattering can raise them.", "By frequency, in steps of 200 cm⁻¹ from zero, the shares of the heat are 55, 17, 21, 0, 0 and 7%. By branch, counted from the lowest at each wavevector, the first 6 carry 7, 23, 7, 1, 1 and 1%, and the other 48 together 61%.", "These are the 8 modes with the largest shares of the heat on this mesh of 405 wavevectors, each with its number of equivalent wavevectors, its frequency, speed and lifetime, and their joint share: branch 2 at q = (1/9, 0, 0), ×6, 16 cm⁻¹, 2.0 km/s, 2.0 ps, 13.7%; branch 3 at q = (0, 0, 1/5), ×2, 21 cm⁻¹, 3.3 km/s, 0.68 ps, 2.8%; branch 2 at q = (1/9, 0, 1/5), ×6, 20 cm⁻¹, 1.9 km/s, 0.51 ps, 2.4%; branch 2 at q = (0, 1/9, 1/5), ×6, 19 cm⁻¹, 1.6 km/s, 0.60 ps, 1.9%; branch 2 at q = (1/9, 1/9, 0), ×6, 29 cm⁻¹, 1.8 km/s, 0.45 ps, 1.7%; branch 1 at q = (0, 0, 1/5), ×2, 11 cm⁻¹, 1.8 km/s, 1.0 ps, 1.2%; branch 3 at q = (0, 1/9, 1/5), ×6, 31 cm⁻¹, 2.8 km/s, 0.11 ps, 1.1%; branch 3 at q = (1/9, 0, 1/5), ×6, 33 cm⁻¹, 2.5 km/s, 0.10 ps, 0.8%. The modes nearest Γ also stand for the longer waves that the mesh misses, so their shares, and those of the lowest frequencies, depend on the mesh. The four-phonon rates are sampled at random, so the lifetime and share of a mode that is scattered mostly that way can be far off.", "It would be 10% higher without four-phonon scattering, the same with one isotope of each element, and the same by relaxation times, which treat every collision as resisting the flow. Tunnelling between modes gives 98% of it, or 2.0 W/(m K), which is left out of the shares of the heat above. In grains of 100 nm, whose walls scatter every phonon, it is 2.02 W/(m K), or 100% as much. That includes 2.0 W/(m K) of tunnelling, which was calculated again with the walls' scattering added to the modes' widths. Of the heat in those grains, tunnelling aside, half is carried below 149 cm⁻¹ and nine tenths below 534, and the lowest three branches carry 36%. With tunnelling, the conductivity within such a grain is 1.98 W/(m K) along a, 1.98 along b and 2.09 along c. Tunnelling isn't calculated again for the mean values without four-phonon scattering and with one isotope of each element, but is held at 2.0 W/(m K).", "By the fitted force constants, the lowest optical mode at Γ is 33 cm⁻¹, moving the atoms mostly perpendicular to c, with 86% of its kinetic energy on F (48% on F2 and 38% on F1); and the lowest mode of the waves that double the cell, at A, is 24 cm⁻¹, moving the atoms mostly perpendicular to c, with 83% of its kinetic energy on F (43% on F2 and 40% on F1) and 11% on B. Under 40 cm⁻¹ the fit can be off by tens of cm⁻¹, and can hide a weak instability. A mode can be low because its atoms are heavy, so these shares needn't show which atom is held most loosely.", "At 600 K its phonons are strongly damped. Heat then also shifts their frequencies, which is left out, and can change the value by a third or more. The widths and the four-phonon share may be too high, and the conductivity too low, since the crystal has stiff bonds, with phonons up to 1159 cm⁻¹, and where such bonds swing, as in a molecular ion, this method can overstate four-phonon scattering.", "In its harmonic spectrum, by frozen waves, a mode at Γ or on the zone's boundary is too soft, beside the calculation's noise, to be sure of its frequency or that it's real.", "The remaining notes are on the crystal's structure and ground state.", "The crystal lies 5 meV per atom above another structure of this formula, one from our own calculations in space group Cmcm."]}, "run_times": {"this_property": ["Drawing of randomly displaced supercells: 2 s on 4 vCPUs (AMD EPYC).", "r²SCAN single point, 38 runs: from 5 s (90 atoms, 3 k-points) to 13 s (90 atoms, 8 k-points) on 16 vCPUs, summing to 5.4 min.", "r²SCAN single point, 44 runs: from 8 s (54 atoms, 3 k-points) to 18 s (72 atoms, 4 k-points) on 4 vCPUs (AMD EPYC), summing to 9.1 min.", "r²SCAN DFPT permittivity and Born charges with their ground state (18 atoms, 75 k-points, further k-points of its own for the field's response): 12 s on 16 vCPUs (AMD EPYC).", "phono3py and FourPhonon, phonon Boltzmann transport with three-phonon scattering and randomly sampled four-phonon processes, after a fit of force constants to given forces (18 atoms, 405 three-phonon q-points): 3.4 min on 16 vCPUs (AMD EPYC).", "Together these used 3.0 vCPU-hours."]}}